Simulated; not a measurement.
{"formula": "C16H18OS", "space_group": "P-1", "property": "spin–orbit splittings at the band edges", "method": {"name": "r²SCAN with spin–orbit coupling", "program": "dft", "known_error": "In our tests on 11 semiconductors with no atom heavier than tellurium, r²SCAN's split-off energies were typically 5% under the measured ones (in Carrier and Wei, arXiv:cond-mat/0403409), while its gaps are usually too narrow, and its spin splittings have had only one test against measurement (Sakano et al., arXiv:1205.3005)."}, "notes": ["The bands, and so the gap, were made self-consistent with spin–orbit coupling, with no atom moved.", "The crystal has an inversion, which with time reversal keeps every level twofold, so no band's spins are split.", "Coordinates of k are in the reciprocal axes of the conventional cell.", "The remaining notes are on the crystal's structure and ground state.", "In a crystal of molecules, the gap in r²SCAN+rVV10 was typically 35 to 45% narrower than by G₀W₀ in our tests."], "values": {"r²SCAN_gap_without_the_coupling_eV": 3.92, "r²SCAN_gap_with_the_coupling_eV": 3.92, "valence_top_at": "zone-boundary point k = (0, 0, 0.5)", "conduction_bottom_at": "zone-boundary point k = (0, 0.5, 0.5)", "valence_spin_splitting_meV": 0, "valence_spin_splitting_coefficient_α_eV_Å": 0, "conduction_spin_splitting_meV": 0, "conduction_spin_splitting_coefficient_α_eV_Å": 0}, "structure": {"cell": {"a": 5.457, "b": 8.905, "c": 13.469, "alpha": 84.11, "beta": 86.36, "gamma": 84.4}, "sites": [["C", "2i", 0.0248, 0.1235, 0.3655], ["C", "2i", 0.0307, 0.0136, 0.8064], ["C", "2i", 0.1589, 0.0805, 0.1951], ["C", "2i", 0.1642, 0.9699, 0.6373], ["C", "2i", 0.1855, 0.1485, 0.2823], ["C", "2i", 0.1914, 0.0391, 0.7235], ["C", "2i", 0.2237, 0.2516, 0.0389], ["C", "2i", 0.2332, 0.4614, 0.6341], ["C", "2i", 0.2463, 0.4594, 0.8805], ["C", "2i", 0.26, 0.3807, 0.5506], ["C", "2i", 0.3235, 0.11, 0.1027], ["C", "2i", 0.3424, 0.7294, 0.3986], ["C", "2i", 0.369, 0.6477, 0.3153], ["C", "2i", 0.3883, 0.5372, 0.7918], ["C", "2i", 0.4192, 0.4496, 0.7015], ["C", "2i", 0.473, 0.2859, 0.5336], ["H", "2i", 0.0483, 0.1758, 0.4331], ["H", "2i", 0.0501, 0.0688, 0.8733], ["H", "2i", 0.0358, 0.2431, 0.0171], ["H", "2i", 0.0638, 0.4327, 0.862], ["H", "2i", 0.0673, 0.5363, 0.647], ["H", "2i", 0.1149, 0.3928, 0.4983], ["H", "2i", 0.1768, 0.8048, 0.4097], ["H", "2i", 0.226, 0.3539, 0.0772], ["H", "2i", 0.2308, 0.5289, 0.9434], ["H", "2i", 0.2242, 0.6605, 0.2626], ["H", "2i", 0.2874, 0.9915, 0.5721], ["H", "2i", 0.3347, 0.2198, 0.2853], ["H", "2i", 0.3368, 0.1132, 0.7258], ["H", "2i", 0.2898, 0.6489, 0.7733], ["H", "2i", 0.3323, 0.0123, 0.0591], ["H", "2i", 0.4306, 0.444, 0.184], ["H", "2i", 0.511, 0.1233, 0.1224], ["H", "2i", 0.4955, 0.2253, 0.4673], ["O", "2i", 0.3382, 0.6882, 0.0509], ["S", "2i", 0.4091, 0.2789, 0.923]], "relaxed_in": "r²SCAN+rVV10", "starting_structure": "a measured one from the Crystallography Open Database"}, "ground_state": {"method": "r²SCAN+rVV10", "program": "dft", "energy_above_hull_meV_per_atom": 144, "magnetic_order": "none"}, "notes_on_the_results": {"notes": ["Without the coupling, neither edge is a threefold level that lies clear of the other bands, so no split-off energy is given."]}, "run_times": {"this_property": ["r²SCAN single point, 2 runs (72 atoms): 13 s (18 k-points) and 31 s (80 k-points) on 16 vCPUs (Intel Xeon).", "r²SCAN single point with band energies, 2 runs (72 atoms, 18 k-points): 19 s (bands at 44 k-points) and 53 s (bands at 71 k-points) on 16 vCPUs (Intel Xeon).", "r²SCAN+SOC single point with band energies (72 atoms, 18 k-points, with a search for the band edges over many further k-points): 45 s on 16 vCPUs (Intel Xeon).", "Together these used 43 vCPU-minutes."]}}